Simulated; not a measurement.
{"title": "A matched pair for the selective deposition of Si: SiH₃Cl, with no inhibitor, on H-terminated SiGe and on SiO₂", "precursor": "SiH₃Cl [chlorosilane]", "series": ["Selective deposition: SiH₃Cl [chlorosilane], with no inhibitor, on two surfaces. The first is each member in turn, and the second is amorphous SiO₂ with 4.1 OH per nm²", "Selective deposition: each precursor, with no inhibitor, on two surfaces. The first is Si₀.₅Ge₀.₅(100)-(2×1), with one H on each dimer atom, and the second is amorphous SiO₂ with 4.1 OH per nm²"], "method": "Plane-wave PAW DFT, on periodic slabs. Learned potentials quenched any glass and proposed the poses and paths, and r²SCAN+rVV10 refined the lowest, so it gives the structures, bond lengths and charges. The other functionals' energies are single points on those structures, with hybrids only where the slab has a gap. A lower pose or path may exist, and only a few sorts of first reaction were searched.", "known_errors": "Such calculations failed our test of whether they predict a measured selectivity. A kinetic rule, which we fixed beforehand, turned their energies into a call of growth on one surface, on the other, or with no selectivity. It was right for 22 of 50 published cases (44%), where always saying “no selectivity” is right for 25. Of the 25 selective cases it got 6 and had 3 backwards, and it called 9 of the other 25 selective. Where all the functionals agreed it was right for 19 of 38. On 24 further cases it got 11, as does that same guess. This tests the slabs, the energies and that rule together, and says nothing of any one energy's accuracy. The simpler comparisons of rates that are given here weren't tested themselves, and neither they nor the methods' agreement should be read as a forecast of whether or where a film grows. Each surface is one small, ideal patch, which is taken to stay as it is. A rate is that of the most reactive site that was found, however scarce, so a face with few such sites can seem as reactive as one with many. Steps, grain boundaries, dirt, later reactions, the precursor's decomposition in the gas and the growth of nuclei are left out, so a ratio of first steps' rates isn't a film's selectivity. This method's transition states missed our check against measurements: r²SCAN+rVV10 put 18 of 19, mostly of small molecules on silicon and metals, lower against the gas than experiments do, and was off by 0.38 eV on average (76% of their mean size, or 3.7 decades in a rate at 250 °C), and rev-vdW-DF2 by 0.30 eV (59%). A second check judged r²SCAN+rVV10's mean errors by pass marks that we fixed beforehand. Its measurements are mostly of small molecules, and its desorptions mostly of weakly bound ones, near 200 K. The 55 free-energy barriers to desorption from metals were 22% off, mostly too high, which passes, but is no better than guessing one value for all (rev-vdW-DF2 was 30% off, mostly too low, and misses). Without Au and Ag r²SCAN+rVV10's error is 32%, which would miss. The 31 on bare oxides and graphite were 18% off, which passes (rev-vdW-DF2 was 29% off, and misses). The 20 prefactors of desorption were 1.5 decades off, mostly too high, which only just passes, but is no better than guessing one value for all. The 16 free-energy barriers to a first reaction on metals were 26% off, mostly too low, which misses (rev-vdW-DF2 was 26% off, mostly too low, and misses). The 14 free-energy barriers to a layer's decomposition on metals were 51% off, mostly too high, which misses, and is no better than guessing one value for all (rev-vdW-DF2 was 50% off, and misses). The worst was four times too high, in a perfect layer that left its fragments no free site, and 3 more layers gave no value. The 10 chances that a precursor reacts at a collision were 4.2 decades off, too high in 8, which misses, and is no better than guessing one value for all (rev-vdW-DF2 was 4.0 decades off, too high in 8, and misses). About half of those references are our estimates from the dose that saturates a face, whereas the calculation is for its best site. The 12 chances that H₂ or CH₄ reacts at a collision with a metal were 1.6 decades off, too high in 12, which passes (rev-vdW-DF2 was 1.0 decades off, too high in 10, and passes). The 43 full layers' densities were 27% off, which misses. On metals the outcome was right for 42 of 43 molecules that react on heating, and 18 of 27 that leave whole, which misses. Another 5 of its slowest cases hadn't ended. No rate was checked for a precursor of Mo, Ru or Hf, on a native oxide, or for any precursor on a layer. Our H-terminated SiGe(100) is taken to keep all its H, but a dimer's loss of H₂ costs only 1.7 eV on average in r²SCAN+rVV10. So a hot face has some bare dimers, whose reactions are left out, and can outweigh those that are given. The SiO₂ slab isn't in its lowest form. The values here count from the slab as it was prepared, unless they say otherwise.", "definitions": "Energies are electronic ones, in eV, with no zero-point term. A binding energy, a top and a reaction energy count from the surface and the molecule apart, and are negative where they lie lower. A reaction's top is its highest saddle, or what stands in for one, and its products may lie higher still. Its barrier is that top above the whole molecule's bound state, as it's given. No barrier was searched between that state and the gas or a path's start, so the desorption barrier is taken as the binding's size. A reaction's values are those of the site where its path was followed, and its product may lie lower at another. A table of the fastest reaction's rates takes each method's own fastest at each temperature. A star marks what is bound to the surface, and ·H a molecule or ligand that has taken up a hydrogen.", "rates": {"about": "Rates are by transition-state theory, from each named method's energies on r²SCAN+rVV10's structures, with a value for each temperature. The spread is the range of the methods' logarithms. rev-vdW-DF2 and optB88-vdW are close kin, so their agreement shows little. Gases are ideal, with their translation, rigid rotation, symmetry number and spin. Calculated vibrations are r²SCAN+rVV10's harmonic ones, of the whole molecule and of the surface's light atoms that it engages. A small imaginary one counts as real, and any under 50 cm⁻¹ is raised to that. Estimated vibrations come from a rule of ours, which turns a gas's rigid motions into soft vibrations and is fitted to calculated ones, so their prefactors are only typical ones. On 919 calculated states, most of them outside that fit, it misses the free energy's thermal part by 12% on average (about 13-fold in a rate at 280 °C), and by far more with bulky ligands, so it's shifted to match a like calculated state where there is one. Every site is taken to cover 0.2 nm², to match the calculated one, to ignore its neighbours and to trap each molecule that strikes it while it's empty. Desorption follows from that by detailed balance. “At once” marks a constant over kT/h, about 10¹³ s⁻¹, where this theory fails and no spread is given. A reaction's rate is how fast an unreacted site is converted for good, if that were its only reaction. A product can fall back until its by-product leaves, or until a further step uses it up, which is assumed to take a second. Only the time that a site spends unreacted is counted, so a rate can exceed that step's. The rate includes the wait for a molecule, so it can't exceed the collisions, and methods that all reach that limit may still differ on the barrier. Tunnelling, other conformers and a weakly bound molecule's free gliding are left out, so the spread isn't the whole error. These are single steps on an ideal face, and not rates of growth.", "celsius": [400, 500, 600], "pressures_Pa": {"precursor": 10}}, "surfaces": {"H-terminated SiGe": {"is": "Si₀.₅Ge₀.₅(100)-(2×1), with one H on each dimer atom", "note": "The alloy is one random arrangement, with each layer half Ge and every dimer Si–Ge, whereas Ge gathers at a real face.", "slab's_band_edges_from_the_vacuum_eV": {"r²SCAN+rVV10": {"highest_filled": -5.06, "lowest_empty": -3.38}, "HSE06-D3(BJ)": {"highest_filled": -5.27, "lowest_empty": -3.2}}}, "SiO₂": {"is": "amorphous SiO₂ with 4.1 OH per nm²", "note": "This is one patch of 1.5 nm² of one glass, whose sites differ from each other and from other patches'. It has strained small rings, and hollows about 5 Å deep.", "slab's_band_edges_from_the_vacuum_eV": {"r²SCAN+rVV10": {"highest_filled": -8.15, "lowest_empty": -1.93}, "HSE06-D3(BJ)": {"highest_filled": -9.09, "lowest_empty": -1.75}}}}, "precursor_on_the_clean_surfaces": {"H-terminated SiGe": {"cell": "1.22 nm², 80 atoms before the gas, 2×2 k-points and 510 eV", "whole_molecule": {"held_by": "no bond or hydrogen bond, going by distances", "shortest_distances_Å": {"its Si to the face's H": 2.77}, "binding_energy_eV": {"r²SCAN+rVV10": -0.27, "rev-vdW-DF2": -0.26, "optB88-vdW": -0.35, "HSE06-D3(BJ)": -0.4, "ωB97M-V": -0.35, "spread": "0.14 eV (52%)"}, "vibrations": "calculated", "desorption": {"log10_rate_constant_per_second": {"r²SCAN+rVV10": ["at once", "at once", "at once"], "rev-vdW-DF2": ["at once", "at once", "at once"], "optB88-vdW": ["at once", "at once", "at once"], "HSE06-D3(BJ)": [12.9, 13.2, "at once"], "ωB97M-V": ["at once", "at once", "at once"]}}}, "fastest_reaction_by_r²SCAN+rVV10_at_500_C": {"equation": "Ge–H* + SiH₃Cl → Ge–Cl* + SiH₄", "sort": "a swap of its Cl for the hydrogen of the face's Ge–H", "lengths_at_its_top_Å": {"Ge–H, parting": 1.78, "Ge–Cl, forming": 2.9, "Si–H, forming": 1.57}, "barrier_eV": {"r²SCAN+rVV10": 1.58, "rev-vdW-DF2": 1.41, "optB88-vdW": 1.4, "HSE06-D3(BJ)": 1.61, "ωB97M-V": 1.72, "spread": "0.32 eV (20%)"}, "top_eV": {"r²SCAN+rVV10": 1.31, "rev-vdW-DF2": 1.14, "optB88-vdW": 1.05, "HSE06-D3(BJ)": 1.2, "ωB97M-V": 1.37, "spread": "0.32 eV (24%)"}, "reaction_energy_with_the_by_product_in_the_gas_eV": {"r²SCAN+rVV10": 0.09, "rev-vdW-DF2": 0.02, "optB88-vdW": -0.02, "HSE06-D3(BJ)": 0.05, "ωB97M-V": 0.12, "spread": "0.14 eV"}, "desorption_barrier_of_the_by_product_eV": {"r²SCAN+rVV10": 0.16, "rev-vdW-DF2": 0.16, "optB88-vdW": 0.22, "HSE06-D3(BJ)": 0.25, "ωB97M-V": 0.22, "spread": "0.09 eV (56%)"}, "vibrations": "calculated", "log10_prefactor_per_second_at_500_C": 12.4}, "log10_rate_of_the_fastest_reaction_per_site_per_second": {"r²SCAN+rVV10": [-8.9, -7.5, -6.5], "rev-vdW-DF2": [-7.6, -6.4, -5.5], "optB88-vdW": [-7.0, -5.8, -5.0], "HSE06-D3(BJ)": [-8.1, -6.8, -5.8], "ωB97M-V": [-9.3, -7.9, -6.8], "spread": [2.3, 2.1, 1.8]}, "other_reactions": [{"equation": "Si–H* + SiH₃Cl → Si–Cl* + SiH₄", "r²SCAN+rVV10": {"top_eV": 1.41, "reaction_energy_with_the_by_product_in_the_gas_eV": -0.08}}, {"equation": "Ge–H* + SiH₃Cl → Ge–SiH₃* + HCl", "r²SCAN+rVV10": {"top_eV": 1.44, "reaction_energy_with_the_by_product_in_the_gas_eV": 0.5}}, {"equation": "Si–H* + SiH₃Cl → Si–SiH₃* + HCl", "r²SCAN+rVV10": {"top_eV": 1.54, "reaction_energy_with_the_by_product_in_the_gas_eV": 0.62}}]}, "SiO₂": {"cell": "1.45 nm², 101 atoms before the gas, 1×1 k-points and 540 eV", "whole_molecule": {"held_by": "no bond or hydrogen bond, going by distances", "shortest_distances_Å": {"its Si to the face's O": 3.05}, "bader_charge_of_the_bound_molecule_e": 0.01, "binding_energy_eV": {"r²SCAN+rVV10": -0.55, "rev-vdW-DF2": -0.52, "optB88-vdW": -0.67, "HSE06-D3(BJ)": -0.64, "ωB97M-V": -0.6, "spread": "0.15 eV (27%)"}, "vibrations": "calculated", "desorption": {"log10_prefactor_per_second_at_500_C": 14.8, "log10_rate_constant_per_second": {"r²SCAN+rVV10": [11.9, 12.3, 12.6], "rev-vdW-DF2": [12.1, 12.5, 12.7], "optB88-vdW": [11.0, 11.5, 11.8], "HSE06-D3(BJ)": [11.2, 11.7, 12.0], "ωB97M-V": [11.5, 12.0, 12.3], "spread": [1.1, 1.0, 0.9]}}}, "fastest_reaction_by_r²SCAN+rVV10_at_500_C": {"equation": "O–H* + SiH₃Cl → O–SiH₃* + HCl", "sort": "exchange of its Cl with the face's O–H", "lengths_at_its_top_Å": {"O–H, parting": 0.97, "Si–Cl, parting": 2.35, "H–Cl, forming": 2.31, "Si–O, forming": 1.98}, "barrier_eV": {"r²SCAN+rVV10": 0.95, "rev-vdW-DF2": 1.01, "optB88-vdW": 1.08, "HSE06-D3(BJ)": 1.09, "ωB97M-V": 1.04, "spread": "0.14 eV (15%)"}, "top_eV": {"r²SCAN+rVV10": 0.4, "rev-vdW-DF2": 0.49, "optB88-vdW": 0.41, "HSE06-D3(BJ)": 0.44, "ωB97M-V": 0.44, "spread": "0.09 eV (22%)"}, "reaction_energy_with_the_by_product_in_the_gas_eV": {"r²SCAN+rVV10": -0.09, "rev-vdW-DF2": -0.05, "optB88-vdW": -0.13, "HSE06-D3(BJ)": -0.1, "ωB97M-V": -0.13, "spread": "0.08 eV"}, "desorption_barrier_of_the_by_product_eV": {"r²SCAN+rVV10": 0.43, "rev-vdW-DF2": 0.39, "optB88-vdW": 0.43, "HSE06-D3(BJ)": 0.42, "ωB97M-V": 0.35, "spread": "0.08 eV (19%)"}, "vibrations": "calculated", "log10_prefactor_per_second_at_500_C": 11.3}, "log10_rate_of_the_fastest_reaction_per_site_per_second": {"r²SCAN+rVV10": [-3.4, -2.8, -2.4], "rev-vdW-DF2": [-4.0, -3.4, -2.9], "optB88-vdW": [-3.4, -2.9, -2.4], "HSE06-D3(BJ)": [-3.7, -3.1, -2.7], "ωB97M-V": [-3.7, -3.1, -2.7], "spread": [0.6, 0.6, 0.5]}, "other_reactions": [{"equation": "O–H* + SiH₃Cl → O–SiH₂Cl* + H₂", "r²SCAN+rVV10": {"top_eV": 0.61, "reaction_energy_with_the_by_product_in_the_gas_eV": -0.93, "the_same_with_the_product_settled_to_a_lower_form_which_the_rates_do_not_use_eV": -1.14}}]}}, "comparison": {"about": "These are calculated steps on ideal slabs, and no forecast of whether or where a film grows, even where the methods agree. A rule that we built on such steps called 22 of 50 published cases of selective deposition rightly (44%), where always saying “no selectivity” gets 25. What follows comes from the same states as the rates above. The precursor's uptake is how often an empty site gains it for at least a second. Where the bound molecule stays that long, every collision is assumed to count, less any that a calculated saddle before that state turns back. Otherwise it's the collisions times the chance of its likeliest reaction that leaves its central atom there. It has a range where a product can fall back or carry that atom off, or where the whole molecule, if it ignored its neighbours, would fill most sites but leaves within a second, as the further step that uses that state up takes a second or no time. Where r²SCAN+rVV10 has a by-product leave within that second, its calculated exit is the further step, and gives no range.", "log10_of_the_precursor's_uptake_on_H-terminated SiGe_over_that_on_SiO₂": {"r²SCAN+rVV10": [-5.9, -4.9, -4.2], "rev-vdW-DF2": [-4.1, -3.4, -2.8], "optB88-vdW": [-4.2, -3.5, -2.9], "HSE06-D3(BJ)": [-4.8, -4.0, -3.4], "ωB97M-V": [-6.6, -5.5, -4.7], "spread": [2.5, 2.1, 1.9]}, "at_500_C": "By r²SCAN+rVV10, on H-terminated SiGe the precursor is taken up by reacting (Ge–H* + SiH₃Cl → Ge–SiH₃* + HCl), at about 10^-8 s⁻¹. On H-terminated SiGe every H is taken to stay, but some may leave as H₂ at this temperature, and the uptake at the freed atoms, which is left out, could be far faster and so overturn any lead of the other face's. On SiO₂ the precursor is taken up by reacting (O–H* + SiH₃Cl → O–SiH₃* + HCl), at about 10^-3 s⁻¹. Its calculated uptake is at least tenfold faster on SiO₂ by all 5 methods."}}